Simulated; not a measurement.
{"title": "A matched pair for the selective deposition of Mo: MoCl₅, with BuPO₃H₂ as the inhibitor, on Mo(110) and on HfO₂", "precursor": "MoCl₅ [molybdenum pentachloride]", "inhibitor": "BuPO₃H₂ [butylphosphonic acid]", "co-reactant": "H₂ [hydrogen]", "series": ["Selective deposition: MoCl₅ [molybdenum pentachloride], after each inhibitor, on two surfaces. The first is bare Mo(110), and the second is amorphous HfO₂ with 6.7 OH per nm²", "Selective deposition: MoCl₅ [molybdenum pentachloride], after BuPO₃H₂ [butylphosphonic acid], on two surfaces. The first is bare Mo(110), and the second is each member in turn"], "method": "Plane-wave PAW DFT, on periodic slabs. Learned potentials quenched any glass and proposed the poses and paths, and r²SCAN+rVV10 refined the lowest, so it gives the structures, bond lengths and charges. The other functionals' energies are single points on those structures, with hybrids only where the slab has a gap. A lower pose or path may exist, and only a few sorts of first reaction were searched. On a layer those were up to three sorts at what is left of the surface, and one attack on the inhibitor.", "known_errors": "Such calculations failed our test of whether they predict a measured selectivity. A kinetic rule, which we fixed beforehand, turned their energies into a call of growth on one surface, on the other, or with no selectivity. It was right for 22 of 50 published cases (44%), where always saying “no selectivity” is right for 25. Of the 25 selective cases it got 6 and had 3 backwards, and it called 9 of the other 25 selective. Where all the functionals agreed it was right for 19 of 38. On 24 further cases it got 11, as does that same guess. This tests the slabs, the energies and that rule together, and says nothing of any one energy's accuracy. The simpler comparisons of rates that are given here weren't tested themselves, and neither they nor the methods' agreement should be read as a forecast of whether or where a film grows. Each surface is one small, ideal patch, which is taken to stay as it is. A rate is that of the most reactive site that was found, however scarce, so a face with few such sites can seem as reactive as one with many. Steps, grain boundaries, dirt, later reactions, the precursor's decomposition in the gas and the growth of nuclei are left out, so a ratio of first steps' rates isn't a film's selectivity. This method's transition states missed our check against measurements: r²SCAN+rVV10 put 18 of 19, mostly of small molecules on silicon and metals, lower against the gas than experiments do, and was off by 0.38 eV on average (76% of their mean size, or 3.7 decades in a rate at 250 °C), and rev-vdW-DF2 by 0.30 eV (59%). A second check judged r²SCAN+rVV10's mean errors by pass marks that we fixed beforehand. Its measurements are mostly of small molecules, and its desorptions mostly of weakly bound ones, near 200 K. The 55 free-energy barriers to desorption from metals were 22% off, mostly too high, which passes, but is no better than guessing one value for all (rev-vdW-DF2 was 30% off, mostly too low, and misses). Without Au and Ag r²SCAN+rVV10's error is 32%, which would miss. The 31 on bare oxides and graphite were 18% off, which passes (rev-vdW-DF2 was 29% off, and misses). The 20 prefactors of desorption were 1.5 decades off, mostly too high, which only just passes, but is no better than guessing one value for all. The 16 free-energy barriers to a first reaction on metals were 26% off, mostly too low, which misses (rev-vdW-DF2 was 26% off, mostly too low, and misses). The 14 free-energy barriers to a layer's decomposition on metals were 51% off, mostly too high, which misses, and is no better than guessing one value for all (rev-vdW-DF2 was 50% off, and misses). The worst was four times too high, in a perfect layer that left its fragments no free site, and 3 more layers gave no value. The 10 chances that a precursor reacts at a collision were 4.2 decades off, too high in 8, which misses, and is no better than guessing one value for all (rev-vdW-DF2 was 4.0 decades off, too high in 8, and misses). About half of those references are our estimates from the dose that saturates a face, whereas the calculation is for its best site. The 12 chances that H₂ or CH₄ reacts at a collision with a metal were 1.6 decades off, too high in 12, which passes (rev-vdW-DF2 was 1.0 decades off, too high in 10, and passes). The 43 full layers' densities were 27% off, which misses. On metals the outcome was right for 42 of 43 molecules that react on heating, and 18 of 27 that leave whole, which misses. Another 5 of its slowest cases hadn't ended. No rate was checked for a precursor of Mo, Ru or Hf, on a native oxide, or for any precursor on a layer.", "definitions": "Energies are electronic ones, in eV, with no zero-point term. A binding energy, a top and a reaction energy count from the surface and the molecule apart, and are negative where they lie lower. A reaction's top is its highest saddle, or what stands in for one, and its products may lie higher still. Its barrier is that top above the whole molecule's bound state, as it's given. No barrier was searched between that state and the gas or a path's start, so the desorption barrier is taken as the binding's size. A reaction's values are those of the site where its path was followed, and its product may lie lower at another. A table of the fastest reaction's rates takes each method's own fastest at each temperature. But on a layer each reaction's way in from the gas was followed too, and gives the top where it's the harder step. A layer's loss counts from the intact layer, with any co-reactant apart. It's that of one of the better-held molecules, so a weaker one may go sooner, and the last ones later. A method that has no value for it is given r²SCAN+rVV10's in the fates. Those and the uptakes are a freshly dosed layer's, before any co-reactant. A star marks what is bound to the surface, and ·H a molecule or ligand that has taken up a hydrogen.", "rates": {"about": "Rates are by transition-state theory, from each named method's energies on r²SCAN+rVV10's structures, with a value for each temperature. The spread is the range of the methods' logarithms. rev-vdW-DF2 and optB88-vdW are close kin, so their agreement shows little. Gases are ideal, with their translation, rigid rotation, symmetry number and spin. Calculated vibrations are r²SCAN+rVV10's harmonic ones, of the whole molecule and of the surface's light atoms that it engages. A small imaginary one counts as real, and any under 50 cm⁻¹ is raised to that. Vibrations from the clean face are r²SCAN+rVV10's harmonic ones for the same sort of state without the inhibitor, so they leave out any entropy that crowding takes. Estimated vibrations come from a rule of ours, which turns a gas's rigid motions into soft vibrations and is fitted to calculated ones, so their prefactors are only typical ones. On 919 calculated states, most of them outside that fit, it misses the free energy's thermal part by 12% on average (about 13-fold in a rate at 280 °C), and by far more with bulky ligands, so it's shifted to match a like calculated state where there is one. Every site is taken to cover 0.2 nm², to match the calculated one, to ignore its neighbours and to trap each molecule that strikes it while it's empty. Desorption follows from that by detailed balance. “At once” marks a constant over kT/h, about 10¹³ s⁻¹, where this theory fails and no spread is given. A reaction's rate is how fast an unreacted site is converted for good, if that were its only reaction. A product can fall back until its by-product leaves, or until a further step uses it up, which is assumed to take a second. Only the time that a site spends unreacted is counted, so a rate can exceed that step's. A reaction with no barrier, whose product lies below the bound molecule, is taken straight from the gas, with no wait as that molecule, so its rate is an upper limit. A layer's group that leaves as a molecule counts as lost only once it's in the gas. An H atom that splits off an arriving molecule on a metal is assumed not to return. The rate includes the wait for a molecule, so it can't exceed the collisions, and methods that all reach that limit may still differ on the barrier. Tunnelling, other conformers and a weakly bound molecule's free gliding are left out, so the spread isn't the whole error. These are single steps on an ideal face, and not rates of growth.", "celsius": [250, 400, 550], "pressures_Pa": {"precursor": 10, "inhibitor": 100, "co-reactant": 100}}, "surfaces": {"Mo(110)": {"is": "bare Mo(110)", "work_function_eV": {"r²SCAN+rVV10": 4.74}}, "HfO₂": {"is": "amorphous HfO₂ with 6.7 OH per nm²", "note": "This is one patch of 1.2 nm² of one glass, whose sites differ from each other and from other patches'.", "slab's_band_edges_from_the_vacuum_eV": {"r²SCAN+rVV10": {"highest_filled": -5.69, "lowest_empty": -1.4}, "HSE06-D3(BJ)": {"highest_filled": -6.39, "lowest_empty": -1.07}}}}, "precursor_on_the_clean_surfaces": {"Mo(110)": {"cell": "1.12 nm², 64 atoms before the gas, 3×3 k-points and 510 eV", "doubts": ["Some of these results are doubtful; see the notes after them."], "whole_molecule": {"held_by": "4 bonds between its Mo and the face's Mo and 8 bonds between its Cl and the face's Mo", "shortest_distances_Å": {"its Mo to the face's Mo": 2.58, "its Cl to the face's Mo": 2.41}, "its_most_stretched_bond": "Mo–Cl, by 16%", "bader_charge_of_the_bound_molecule_e": -1.8, "binding_energy_eV": {"r²SCAN+rVV10": -6.78, "rev-vdW-DF2": -6.31, "optB88-vdW": -6.23, "spread": "0.55 eV (8%)"}, "vibrations": "calculated", "desorption": {"log10_prefactor_per_second_at_400_C": 17.4, "log10_rate_constant_per_second": {"r²SCAN+rVV10": [-46.6, -32.3, -23.3], "rev-vdW-DF2": [-42.0, -28.8, -20.4], "optB88-vdW": [-41.3, -28.2, -19.9], "spread": [5.3, 4.1, 3.4]}}}, "fastest_reaction_by_r²SCAN+rVV10_at_400_C": {"equation": "MoCl₅ → MoCl₄* + Cl*", "doubts": ["Some of these results are doubtful; see the notes after them."], "sort": "scission of its Mo–Cl bond", "bader_charge_of_the_gas's_atoms_at_its_end_e": -2.19, "reaction_energy_eV": {"r²SCAN+rVV10": -7.56, "rev-vdW-DF2": -6.98, "optB88-vdW": -6.85, "spread": "0.71 eV (9%)"}, "vibrations": "calculated", "notes_on_the_results": {"doubts": ["No barrier was found on the path to its product, so its rate is an upper limit."]}}, "notes_on_the_results": {"doubts": ["The search for poses also met a reacted state (MoCl₅ → MoCl₃* + Cl* + Cl*) at about -7.7 eV in r²SCAN+rVV10, below the bound molecule and every product on the surface that is given. No path to it is given, so the molecule may be held more firmly than these values and rates suggest."]}}, "HfO₂": {"cell": "1.19 nm², 105 atoms before the gas, 1×1 k-points and 540 eV", "doubts": ["Some of these results are doubtful; see the notes after them."], "whole_molecule": {"held_by": "1 bond between its Mo and the face's O, 2 bonds between its Cl and the face's Hf and 2 hydrogen bonds between its Cl and the face's H", "shortest_distances_Å": {"its Mo to the face's O": 1.77, "its Cl to the face's Hf": 2.7, "its Cl to the face's H": 2.26}, "its_most_stretched_bond": "Mo–Cl, by 14%", "bader_charge_of_the_bound_molecule_e": -0.58, "binding_energy_eV": {"r²SCAN+rVV10": -2.93, "rev-vdW-DF2": -2.46, "optB88-vdW": -2.71, "HSE06-D3(BJ)": -3.1, "ωB97M-V": -3.12, "spread": "0.66 eV (23%)"}, "vibrations": "calculated", "desorption": {"log10_prefactor_per_second_at_400_C": 17.8, "log10_rate_constant_per_second": {"r²SCAN+rVV10": [-9.3, -3.2, 0.6], "rev-vdW-DF2": [-4.7, 0.4, 3.5], "optB88-vdW": [-7.1, -1.5, 2.0], "HSE06-D3(BJ)": [-10.8, -4.4, -0.4], "ωB97M-V": [-11.0, -4.6, -0.5], "spread": [6.3, 5.0, 4.0]}}}, "fastest_reaction_by_r²SCAN+rVV10_at_400_C": {"equation": "O–H* + MoCl₅ → O–MoCl₄* + HCl", "doubts": ["Some of these results are doubtful; see the notes after them."], "sort": "exchange of its Cl with the face's O–H", "lengths_at_its_top_Å": {"O–H, parting": 2.71, "H–Cl, forming": 1.29, "Mo–O, forming": 1.71}, "reaction_energy_with_the_by_product_in_the_gas_eV": {"r²SCAN+rVV10": -1.57, "rev-vdW-DF2": -1.34, "optB88-vdW": -1.49, "HSE06-D3(BJ)": -1.96, "ωB97M-V": -1.87, "spread": "0.62 eV (39%)"}, "the_same_with_the_product_settled_to_a_lower_form_which_the_rates_do_not_use_eV": {"r²SCAN+rVV10": -2.19, "rev-vdW-DF2": -1.84, "optB88-vdW": -2.0, "HSE06-D3(BJ)": -2.39, "ωB97M-V": -2.46, "spread": "0.62 eV (28%)"}, "desorption_barrier_of_the_by_product_eV": {"r²SCAN+rVV10": 0.6, "rev-vdW-DF2": 0.53, "optB88-vdW": 0.63, "HSE06-D3(BJ)": 0.62, "ωB97M-V": 0.54, "spread": "0.10 eV (17%)"}, "vibrations": "calculated and estimated", "notes_on_the_results": {"doubts": ["Its saddle is very loose, or another motion's."]}}, "other_reactions": [{"r²SCAN+rVV10": {"reaction_energy_eV": -3.57}}], "notes_on_the_results": {"doubts": ["The face has rearranged under the bound molecule, in that 1 of its Hf–O and 1 of its O–H bonds parted. The binding includes that, and no barrier to it was searched for.", "D3's coefficients for Mo switch near these structures, by a step of about 0.10 eV for each such atom, so HSE06-D3(BJ)'s values are less sure."]}}}, "inhibitor_on_the_clean_surfaces": {"Mo(110)": {"cell": "1.12 nm², 64 atoms before the gas, 3×3 k-points and 540 eV", "whole_molecule": {"held_by": "2 bonds between its O and the face's Mo", "shortest_distances_Å": {"its O to the face's Mo": 2.25}, "its_most_stretched_bond": "P–O, by 4%", "bader_charge_of_the_bound_molecule_e": -0.18, "binding_energy_eV": {"r²SCAN+rVV10": -2.02, "rev-vdW-DF2": -1.75, "optB88-vdW": -1.84, "spread": "0.27 eV (13%)"}, "vibrations": "calculated", "desorption": {"log10_prefactor_per_second_at_400_C": 18.7, "log10_rate_constant_per_second": {"r²SCAN+rVV10": [-0.3, 3.9, 6.6], "rev-vdW-DF2": [2.2, 5.9, 8.2], "optB88-vdW": [1.3, 7.7]}}}, "fastest_reaction_by_r²SCAN+rVV10_at_400_C": {"equation": "BuPO₃H₂ → O₂P(OH)Bu* + H*, by O–H scission", "doubts": ["Some of these results are doubtful; see the notes after them."], "sort": "scission of its O–H bond", "lengths_at_its_top_Å": {"O–H, parting": 1.22}, "bader_charge_of_the_gas's_atoms_at_its_end_e": -1.27, "vibrations": "calculated", "log10_prefactor_per_second_at_400_C": 12.9, "notes_on_the_results": {"doubts": ["Its reaction energy is that of a lower form of the product, to which no way was calculated."]}}, "other_reactions": [{"equation": "BuPO₃H₂ → C₄H₁₀O₃P* + H*, by C–H scission", "doubts": ["Some of these results are doubtful; see the notes after them."], "notes_on_the_results": {"doubts": ["Its reaction energy is that of a lower form of the product, to which no way was calculated."]}}, {"equation": "BuPO₃H₂ → PC₄H₁₁O₂* + O*", "doubts": ["Some of these results are doubtful; see the notes after them."], "notes_on_the_results": {"doubts": ["Its reaction energy is that of a lower form of the product, to which no way was calculated."]}}]}, "HfO₂": {"cell": "1.19 nm², 105 atoms before the gas, 1×1 k-points and 540 eV", "whole_molecule": {"held_by": "1 bond between its O and the face's Hf and 2 hydrogen bonds between its H and the face's O", "shortest_distances_Å": {"its O to the face's Hf": 2.17, "its H to the face's O": 1.44}, "its_most_stretched_bond": "O–H, by 10%", "bader_charge_of_the_bound_molecule_e": -0.06, "binding_energy_eV": {"r²SCAN+rVV10": -2.2, "rev-vdW-DF2": -1.91, "optB88-vdW": -2.15, "HSE06-D3(BJ)": -2.32, "ωB97M-V": -2.15, "spread": "0.41 eV (19%)"}, "vibrations": "calculated", "desorption": {"log10_prefactor_per_second_at_400_C": 20.7, "log10_rate_constant_per_second": {"r²SCAN+rVV10": [-0.3, 4.4, 7.3], "rev-vdW-DF2": [2.5, 6.5, 9.1], "optB88-vdW": [0.1, 4.7, 7.6], "HSE06-D3(BJ)": [-1.5, 3.4, 6.6], "ωB97M-V": [0.2, 4.8, 7.6], "spread": [4.0, 3.1, 2.5]}}}, "fastest_reaction_by_r²SCAN+rVV10_at_400_C": {"equation": "OH* + BuPO₃H₂ → O₂P(OH)Bu* + H₂O", "doubts": ["Some of these results are doubtful; see the notes after them."], "sort": "condensation of its O–H with the face's O–H group", "lengths_at_its_top_Å": {"O–H, parting": 1.61, "H–O, forming": 0.99, "Hf–O, forming": 2.83}, "vibrations": "calculated and estimated", "log10_prefactor_per_second_at_400_C": 12.7, "notes_on_the_results": {"doubts": ["Another proposed path, which might be lower, came to nothing in DFT.", "One of its bonds parts where no saddle was located, so its saddle is that of another stage."]}}, "other_reactions": [{"equation": "BuPO₃H₂ → PC₄H₁₀O₃* + H*", "notes_on_the_results": {"doubts": ["No barrier was found.", "At 400 °C its product mostly falls back."]}}, {"equation": "BuPO₃H₂ → O₂P(OH)Bu* + H*, by O–H scission", "doubts": ["Some of these results are doubtful; see the notes after them."], "notes_on_the_results": {"doubts": ["At 400 °C its product mostly falls back.", "Another proposed path, which might be lower, came to nothing in DFT."]}}]}}, "inhibitor_layers": {"Mo(110)": {"form": "a layer of PC₄H₁₀O₃ from BuPO₃H₂, held by O–Mo bonds (BuPO₃H₂ → PC₄H₁₀O₃* + ½ H₂)", "doubts": ["Some of these results are doubtful; see the notes after them."], "height_Å": 8.9, "bonds_to_the_face": {"O–Mo": {"for_each_molecule": 2.8, "mean_Å": 2.26}}, "share_of_the_face_hidden_from_above": 1.0, "widest_opening_from_above_Å": 0.0, "widest_opening_with_one_missing_Å": 0.2, "energy_of_adding_the_first_eV": {"r²SCAN+rVV10": -3.11, "rev-vdW-DF2": -2.81, "optB88-vdW": -2.94, "spread": "0.30 eV (10%)"}, "loss_by_heat": {"equation": "2 PC₄H₁₀O₃* → PC₄H₁₀O₂* + PC₄H₉O₃* + HO*", "doubts": ["An acid's layer on a metal may also decompose by C–H scission, which wasn't searched, and so may go far sooner than this.", "Some of these results are doubtful; see the notes after them."], "reaction_energy_eV": {"r²SCAN+rVV10": 0.24, "rev-vdW-DF2": 0.19, "optB88-vdW": 0.3, "spread": "0.11 eV (46%)"}, "vibrations": "calculated and estimated", "notes_on_the_results": {"doubts": ["By r²SCAN+rVV10 at 400 °C its product mostly falls back, so its rate of crossing is an upper limit on its decomposing by this path.", "In 2 PC₄H₁₀O₃* → PC₄H₁₀O₂* + PC₄H₉O₃* + HO* nothing was followed to the gas. Its products lie where the path ended, which may be far above their lowest places. So the molecule may decompose nearly as fast as it crosses that top.", "No result was reached for P–C scission, which might be fast."]}}, "loss_by_H₂": {"equation": "C₄H₁₀O₃P* + H₂ → BuPO₃H₂ + H*", "doubts": ["Some of these results are doubtful; see the notes after them."], "reaction_energy_with_the_by_product_in_the_gas_eV": {"r²SCAN+rVV10": 1.15, "rev-vdW-DF2": 0.74, "optB88-vdW": 1.12, "spread": "0.41 eV (36%)"}, "vibrations": "calculated", "notes_on_the_results": {"doubts": ["Another proposed path, which might be lower, came to nothing in DFT.", "A stretch of its way has no located saddle, and a higher one may lie there.", "This is of H₂'s binding. No bound state of the whole molecule was found.", "The layer is crowded, in that its weakest molecule gains 1.9 eV less than a lone one in r²SCAN+rVV10. Any one molecule's loss can relieve that, so a fast loss may only thin the layer."]}}, "notes_on_the_results": {"doubts": ["The program warned of the cell with 10 molecules (density in vacuum)."]}}, "HfO₂": {"form": "a layer of PC₄H₁₀O₃ from BuPO₃H₂, held by O–Hf bonds, in place of some of the face's OH (BuPO₃H₂ + OH* → PC₄H₁₀O₃* + H₂O)", "doubts": ["Some of these results are doubtful; see the notes after them."], "molecules_in_the_cell": 4, "molecules_per_nm2": 3.3, "height_Å": 5.4, "bonds_to_the_face": {"O–Hf": {"for_each_molecule": 2.0, "mean_Å": 2.19}}, "hydrogen_bonds": {"the face's O–H to its O": {"for_each_molecule": 0.5, "mean_Å": 2.08}, "its O–H to the face's O": {"for_each_molecule": 0.5, "mean_Å": 1.73}}, "share_of_the_face_hidden_from_above": 0.93, "widest_opening_from_above_Å": 1.6, "widest_opening_with_one_missing_Å": 3.3, "face's_protons_left_in_the_cell": {"O–H": 4}, "energy_of_adding_the_first_eV": {"r²SCAN+rVV10": -2.15, "rev-vdW-DF2": -1.81, "optB88-vdW": -2.03, "HSE06-D3(BJ)": -2.25, "ωB97M-V": -2.28, "spread": "0.47 eV (22%)"}, "loss_by_heat": {"equation": "C₄H₁₀O₃P* + H* → BuPO₃H₂", "doubts": ["Some of these results are doubtful; see the notes after them."], "note": "In r²SCAN+rVV10 its top is crossed far faster than this, and the rate is set by the escape of what leaves.", "reaction_energy_with_the_by_product_in_the_gas_eV": {"r²SCAN+rVV10": 4.0, "rev-vdW-DF2": 3.52, "optB88-vdW": 3.91, "HSE06-D3(BJ)": 4.0, "ωB97M-V": 4.18, "spread": "0.66 eV (16%)"}, "vibrations": "calculated and estimated", "notes_on_the_results": {"doubts": ["Its top has no imaginary vibration among the atoms that were moved, so it's very flat, or needs more of the face to move.", "The layer is crowded, in that its weakest molecule gains up to 0.8 eV less than a lone one in r²SCAN+rVV10. Any one molecule's loss can relieve that, so a fast loss may only thin the layer."]}}, "loss_by_H₂": {"equation": "C₄H₁₀O₃P* + H₂ → BuPO₃H₂ + H*", "doubts": ["Some of these results are doubtful; see the notes after them."], "reaction_energy_with_the_by_product_in_the_gas_eV": {"r²SCAN+rVV10": 3.77, "rev-vdW-DF2": 3.45, "optB88-vdW": 3.79, "HSE06-D3(BJ)": 3.72, "ωB97M-V": 3.8, "spread": "0.35 eV (9%)"}, "vibrations": "calculated", "notes_on_the_results": {"doubts": ["The layer is crowded, in that its weakest molecule gains up to 0.8 eV less than a lone one in r²SCAN+rVV10. Any one molecule's loss can relieve that, so a fast loss may only thin the layer."]}}, "notes_on_the_results": {"doubts": ["A proton moved as the first molecule relaxed, so that its energy is that of PC₄H₉O₃, and not quite its equation's.", "Its first molecule's energy is -2.15 eV in r²SCAN+rVV10, where the separate calculation of its reactions on the clean face gave -1.65, at another site or in another pose or cell."]}}}, "precursor_on_a_full_layer": {"Mo(110)": {"note": "These take the layer as given, though r²SCAN+rVV10 doesn't show it to stay at 400 or 550 °C.", "cell": "1.54 nm², with 250 atoms in the slab and its layer, 2×2 k-points and a cutoff of 540 eV", "doubts": ["Some of these results are doubtful; see the notes after them."], "whole_molecule": {"held_by": "the charge that it has traded with the surface, with no bond or hydrogen bond, going by distances", "shortest_distances_Å": {"its Mo to an inhibitor's H": 2.77}, "height_of_its_Mo_above_the_undisturbed_layer's_highest_heavy_atom_Å": 2.9, "bader_charge_of_the_bound_molecule_e": -0.68, "binding_energy_eV": {"r²SCAN+rVV10": -1.65, "rev-vdW-DF2": -1.32, "optB88-vdW": -1.53, "spread": "0.33 eV (20%)"}, "vibrations": "estimated", "desorption": {"log10_prefactor_per_second_at_400_C": 16.8, "log10_rate_constant_per_second": {"r²SCAN+rVV10": [2.3, 5.6, 7.6], "rev-vdW-DF2": [5.5, 8.1, 9.6], "optB88-vdW": [3.5, 6.5, 8.4], "spread": [3.2, 2.5, 2.0]}}}, "notes_on_the_results": {"doubts": ["The bound precursor is partly or wholly an ion, with no bond to the face or the layer. Such ions repel, so this binding holds only for about one to a cell, and doesn't show that they would fill the sites. No hybrid checked that transfer of charge, which semilocal functionals tend to overstate."]}}, "HfO₂": {"cell": "1.19 nm², with 169 atoms in the slab and its layer, 1×1 k-points and a cutoff of 540 eV", "doubts": ["Some of these results are doubtful; see the notes after them."], "whole_molecule": {"held_by": "no bond or hydrogen bond, going by distances", "shortest_distances_Å": {"its Cl to an inhibitor's O": 3.07}, "height_of_its_Mo_above_the_undisturbed_layer's_highest_heavy_atom_Å": 1.5, "bader_charge_of_the_bound_molecule_e": -0.01, "binding_energy_eV": {"r²SCAN+rVV10": -0.57, "rev-vdW-DF2": -0.52, "optB88-vdW": -0.76, "HSE06-D3(BJ)": -0.7, "spread": "0.24 eV (42%)"}, "vibrations": "estimated", "desorption": {"log10_rate_constant_per_second": {"r²SCAN+rVV10": [12.4, "at once", "at once"], "rev-vdW-DF2": [12.9, "at once", "at once"], "optB88-vdW": [10.6, 11.9, 12.8], "HSE06-D3(BJ)": [11.1, 12.4, 13.1], "spread": [2.3, null, null]}}}, "fastest_reaction_by_r²SCAN+rVV10_at_400_C": {"equation": "O–H* + MoCl₅ → O–MoCl₄* + HCl", "doubts": ["Some of these results are doubtful; see the notes after them."], "sort": "exchange of its Cl with the face's O–H", "lengths_at_its_top_Å": {"O–H, parting": 1.47, "H–Cl, forming": 1.4, "Mo–O, forming": 1.76}, "reaction_energy_with_the_by_product_in_the_gas_eV": {"r²SCAN+rVV10": -0.8, "rev-vdW-DF2": -0.62, "optB88-vdW": -0.86, "HSE06-D3(BJ)": -0.95, "spread": "0.33 eV (41%)"}, "desorption_barrier_of_the_by_product_eV": "The products lie under 0.1 eV higher apart than where the path ended, which may be a strained state.", "vibrations": "calculated and estimated", "log10_prefactor_per_second_at_400_C": 11.8, "notes_on_the_results": {"doubts": ["Its saddle wasn't followed down to the reactants and the products.", "Other bonds changed too, or an inhibitor was pushed up, and the energies include that."]}}, "other_reactions": [{"equation": "MoCl₅ → MoCl₄* + Cl*", "doubts": ["Some of these results are doubtful; see the notes after them."], "r²SCAN+rVV10": {"reaction_energy_eV": -0.35}, "notes_on_the_results": {"doubts": ["At 400 °C its product mostly falls back.", "Its saddle wasn't followed down to the reactants and the products."]}}, {"equation": "[C₄H₁₀O₃P]H* + MoCl₅ → [C₄H₁₀O₃P]MoCl₄* + HCl, where the inhibitor's group is in square brackets", "doubts": ["Some of these results are doubtful; see the notes after them."], "r²SCAN+rVV10": {"reaction_energy_with_the_by_product_in_the_gas_eV": 0.25}, "notes_on_the_results": {"doubts": ["Its saddle wasn't followed down to the reactants and the products.", "In DFT its products didn't keep the equation's bonds while they lay together on the surface, so only their energy apart is given."]}}], "notes_on_the_results": {"doubts": ["D3's coefficients for Mo switch near these structures, by a step of about 0.12 eV for each such atom, so HSE06-D3(BJ)'s values are less sure."]}}}, "precursor_on_a_layer_with_one_molecule_missing": {"Mo(110)": {"note": "These take the layer as given, though r²SCAN+rVV10 doesn't show it to stay at 400 or 550 °C.", "cell": "1.54 nm², with 232 atoms in the slab and its layer, 2×2 k-points and a cutoff of 540 eV", "doubts": ["Some of these results are doubtful; see the notes after them."], "whole_molecule": {"held_by": "the charge that it has traded with the surface, with no bond or hydrogen bond, going by distances", "shortest_distances_Å": {"its Cl to an inhibitor's H": 2.63}, "height_of_its_Mo_above_the_undisturbed_layer's_highest_heavy_atom_Å": 1.6, "bader_charge_of_the_bound_molecule_e": -0.83, "binding_energy_eV": {"r²SCAN+rVV10": -2.31, "rev-vdW-DF2": -1.84, "optB88-vdW": -2.13, "spread": "0.47 eV (20%)"}, "vibrations": "estimated", "desorption": {"log10_prefactor_per_second_at_400_C": 16.8, "log10_rate_constant_per_second": {"r²SCAN+rVV10": [-4.1, 0.6, 3.6], "rev-vdW-DF2": [0.5, 4.2, 6.5], "optB88-vdW": [-2.3, 2.0, 4.7], "spread": [4.6, 3.6, 2.9]}}}, "fastest_reaction_by_r²SCAN+rVV10_at_400_C": {"equation": "MoCl₅ → MoCl₄* + Cl*", "doubts": ["Some of these results are doubtful; see the notes after them."], "sort": "scission of its Mo–Cl bond", "lengths_at_its_top_Å": {"Mo–Cl, parting": 4.19}, "reaction_energy_eV": {"r²SCAN+rVV10": -2.17, "rev-vdW-DF2": -1.47, "optB88-vdW": -1.76, "spread": "0.70 eV (32%)"}, "vibrations": "from the clean face and estimated", "log10_prefactor_per_second_at_400_C": 12.0, "notes_on_the_results": {"doubts": ["By r²SCAN+rVV10 at 400 °C its product mostly falls back, so its rate rests on the assumed further step, and would be higher if that is quicker, as when its parts move apart on the metal or one of them desorbs.", "Its saddle wasn't followed down to the reactants and the products.", "Its product has a MoCl₄ with no bond to the face or the layer. Whether that would stay wasn't calculated.", "The search met a form of the layer that lies 0.32 eV below the one that it was given, and its energies count from that.", "The search moved inhibitors by up to 2.1 Å across the face, and the energies include that. No barrier to those moves was calculated, so the layer may block more than this shows."]}}, "note_on_the_rates": "They take the molecule to wait as the bound ion, whose coverage isn't known. An empty site's rate, which is an upper limit, has a log10 of 1.2 at 400 °C in r²SCAN+rVV10.", "notes_on_the_results": {"doubts": ["The bound precursor is partly or wholly an ion, with no bond to the face or the layer. Such ions repel, so this binding holds only for about one to a cell, and doesn't show that they would fill the sites. No hybrid checked that transfer of charge, which semilocal functionals tend to overstate.", "The search met a form of the layer that lies 0.32 eV below the one that it was given, and its energies count from that."]}}, "HfO₂": {"cell": "1.19 nm², with 153 atoms in the slab and its layer, 1×1 k-points and a cutoff of 540 eV", "doubts": ["Some of these results are doubtful; see the notes after them."], "not_searched": ["The products of scission of its Mo–Cl bond didn't keep their bonds as DFT relaxed them."], "whole_molecule": {"held_by": "bonding of its Mo to an inhibitor's O", "shortest_distances_Å": {"its Mo to an inhibitor's O": 2.11}, "height_of_its_Mo_above_the_undisturbed_layer's_highest_heavy_atom_Å": -1.0, "bader_charge_of_the_bound_molecule_e": -0.18, "binding_energy_eV": {"r²SCAN+rVV10": -1.44, "rev-vdW-DF2": -1.19, "optB88-vdW": -1.49, "HSE06-D3(BJ)": -1.53, "spread": "0.34 eV (24%)"}, "vibrations": "estimated", "desorption": {"log10_prefactor_per_second_at_400_C": 19.1, "log10_rate_constant_per_second": {"r²SCAN+rVV10": [5.8, 8.8, 10.6], "rev-vdW-DF2": [8.2, 10.6, 12.2], "optB88-vdW": [5.3, 8.4, 10.3], "HSE06-D3(BJ)": [4.9, 8.1, 10.1], "spread": [3.3, 2.5, 2.1]}}}, "notes_on_the_results": {"doubts": ["A proton of the surface has already moved in the bound state, from which no path was searched, so a barrier from it is an upper limit, and a rate that waits on it a lower one.", "Other bonds changed too, or an inhibitor was pushed up, and the energies include that."]}}}, "comparison": {"about": "These are calculated steps on ideal slabs, and no forecast of whether or where a film grows, even where the methods agree. A rule that we built on such steps called 22 of 50 published cases of selective deposition rightly (44%), where always saying “no selectivity” gets 25. What follows comes from the same states as the rates above. The precursor's uptake is how often an empty site gains it for at least a second. Where the bound molecule stays that long, every collision is assumed to count, less any that a calculated saddle before that state turns back. Otherwise it's the collisions times the chance of its likeliest reaction that leaves its central atom there. It has a range where a product can fall back or carry that atom off, or where the whole molecule, if it ignored its neighbours, would fill most sites but leaves within a second, as the further step that uses that state up takes a second or no time. Where r²SCAN+rVV10 has a by-product leave within that second, its calculated exit is the further step, and gives no range. By our own criterion the inhibitor stays where a lone molecule takes the layer's form within 100 s at 100 Pa, and then can't return to the gas within a second. A form that loses an H to a metal, or an acidic one to a bare metallic nitride's N or a metal's adsorbed O (whose hop to the metal is assumed), stays instead unless it's over 0.2 eV uphill in free energy, with that H adsorbed or gone as H₂ at 0.1 Pa, and always where we lack the H's energy. The layer is then taken to be complete, unless heat removes one of its molecules, or takes one over the top of a scission on a metal (other than a β hydrogen's), within a second, which may only thin it, and the precursor then has no rate. Nor has it where a form that wouldn't last crosses such a top, or loses one of two fragments other than H, sooner than it returns to the gas. Otherwise, where no form stays the surface is taken to be clean, though a few molecules may still break there, and where only another form does, whose layer wasn't calculated, the precursor has no rate. A layer is full by our own cut-off on what a further molecule gains, and a missing molecule's site is as it was before the inhibitor came. Further bonds, cross-links and reactions of a molecule's leftover ligands are left out, and only a few sorts of loss were searched. A form that has given off a by-product is assumed not to return, though on a hydroxylated oxide it might, by taking a neighbouring OH's proton.", "the_inhibitor's_fate": {"Mo(110)": {"note": "These leave out a possible way of decomposing, which wasn't searched.", "r²SCAN+rVV10": ["stays", "thins or decomposes", "thins or decomposes"], "rev-vdW-DF2": ["stays but may not fill its layer", "thins or decomposes", "thins or decomposes"], "optB88-vdW": ["stays", "thins or decomposes", "thins or decomposes"]}, "HfO₂": {"r²SCAN+rVV10": ["stays", "stays", "stays"], "rev-vdW-DF2": ["stays", "stays", "stays"], "optB88-vdW": ["stays", "stays", "stays"], "HSE06-D3(BJ)": ["stays", "stays", "stays"], "ωB97M-V": ["stays", "stays", "stays"]}}, "log10_of_the_precursor's_uptake_on_Mo(110)_over_that_on_HfO₂": {"without the inhibitor": {"r²SCAN+rVV10": [0.0, 0.0, 0.0], "rev-vdW-DF2": [0.0, 0.0, 0.0], "optB88-vdW": [0.0, 0.0, 0.0], "spread": [0.0, 0.0, 0.0]}}, "at_400_C": {"the inhibitor": "By r²SCAN+rVV10, on Mo(110) the inhibitor thins or decomposes, and on HfO₂ it stays. On Mo(110) heat breaks up a better-held molecule of the layer in very roughly 10^-2 s (2 PC₄H₁₀O₃* → PC₄H₁₀O₂* + PC₄H₉O₃* + HO*, +0.2 eV), though its fragments may rejoin. What that leaves can differ from the calculated gap. On HfO₂ one more molecule would still lower the free energy, by up to 0.7 eV, so a real layer may be denser, and may block better.", "without the inhibitor": "By r²SCAN+rVV10, on Mo(110) the precursor binds by 6.8 eV and stays, and is assumed to be taken up at every collision, which is an upper limit, as any barrier on its way in is left out. On HfO₂ the precursor binds by 2.9 eV and stays, and is assumed to be taken up at every collision, which is an upper limit, as any barrier on its way in is left out. On HfO₂ the face has to rearrange to reach its bound state. Its calculated uptake is within tenfold on the two by all 3 methods. It's over 1 s⁻¹ on both by all 3 methods."}}, "run_times": {"about": "Measured hours of all the calculations that this pair draws on, most of which other records share. A card is a GPU.", "programs": ["dft", "dft", "PET-MAD-S 1.6.0", "dft-python", "simple-dftd3 1.7"], "r²SCAN+rVV10": {"core_hours": 3280.35, "card_hours": 0.6}, "rev-vdW-DF2": {"core_hours": 252.93}, "optB88-vdW": {"core_hours": 306.26}, "HSE06-D3(BJ)": {"core_hours": 64.6, "card_hours": 0.26}, "ωB97M-V": {"core_hours": 0.72, "card_hours": 0.6}, "searches, and other runs": {"core_hours": 1275.41, "card_hours": 0.33}}}